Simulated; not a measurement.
{"formula": "Fe10Si", "space_group": "C2/m", "property": "magnetic moments under pressure", "method": {"name": "r²SCAN, from cells of slightly less and more volume with the shape and atoms relaxed, at 0 K", "program": "dft", "known_error": "In our tests of r²SCAN on three strongly magnetic metals, the net moment's fall with pressure was within 12% of the measured one in two of them, but three times too small in YFe₂, and in 29 crystals whose d ln m/d ln V was 1 or more, another meta-GGA found no magnetic order in half, and typically differed by a factor of two in the rest."}, "notes": ["The remaining notes are on the crystal's structure and ground state.", "r²SCAN can give a metal moments that are too large, or that the real one lacks, and can choose the wrong order."], "values": {"log_moment_slope_with_log_volume": 0.66, "hydrostatic_bulk_modulus_GPa": 180}, "structure": {"cell": {"a": 11.746, "b": 4.028, "c": 6.206, "beta": 120.16}, "sites": [["Fe", "4i", 0.0908, 0, 0.456], ["Fe", "4i", 0.1811, 0, 0.9074], ["Fe", "4i", 0.2705, 0, 0.3599], ["Fe", "4i", 0.3629, 0, 0.8165], ["Fe", "4i", 0.4556, 0, 0.2696], ["Si", "2a", 0, 0, 0]], "relaxed_in": "r²SCAN", "starting_structure": "a guess, made by putting other elements into another crystal's structure, and relaxing or resizing it with learned potentials"}, "ground_state": {"method": "r²SCAN", "program": "dft", "energy_above_hull_meV_per_atom": 0, "magnetic_order": "ferromagnetic"}, "notes_on_the_results": {"notes": ["With 2% less and more volume (steps of 0.02 in ln V), and the shape and atoms relaxed, in the same magnetic order, the pressure changes by +3.75 and −3.44 GPa, which is a bulk modulus of 180 GPa. Each 1% of volume changes a by 0.34%, b by 0.35% and c by 0.35%, and the angles too.", "The integral of the spin density's size, which is 2.56 μB per atom, changes by −1.33% when squeezed and by +1.29% when stretched, so d ln m/d ln V is 0.66. The net moment changes by −0.288 and +0.274 μB per formula unit."]}, "run_times": {"this_property": ["r²SCAN relaxation in a fixed cell, 9 runs (11 atoms, 672 k-points, spin-polarised): from 32 s (2 steps) to 59 s (3 steps) on 16 vCPUs (AMD EPYC), summing to 6.4 min."]}}